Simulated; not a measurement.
{"formula": "Li3P", "space_group": "P6_3/mmc", "property": "surface energy and band edges", "of": {"face": "(0 0 0 1)", "termination": "Li, with LiP at 1.25 Å beneath it as cut"}, "method": {"name": "r²SCAN on a slab, with HSE06 for the band edges that are marked so", "program": "dft", "known_error": "In our tests on ten faces, ionisation energies were on average 0.4 eV off in HSE06 and 0.8 in r²SCAN, and up to 1.1 and 1.7 too low (MgO), and seven faces' affinities 0.3 and 0.4 eV off on average, and up to 0.9 and 1.2; the surface energy is untested."}, "notes": ["The cut breaks 12.9 Li–P (2.53 Å) bonds per nm², besides 19.4 Li–Li (2.75 Å) contacts, for the two new faces together.", "The slab is bare and stoichiometric. A learned potential (PET-OMat) chose its cut and starting positions, from which r²SCAN relaxed it, with its middle held. A reconstruction may have been missed."], "caution": "The crystal's structure or ground state is in some doubt; see the notes after the results.", "structure": {"cell": {"a": 4.229, "c": 7.557}, "sites": [["Li", "2b", 0, 0, 0.25], ["Li", "4f", "1/3", "2/3", 0.5843], ["P", "2c", "1/3", "2/3", 0.25]], "relaxed_in": "r²SCAN", "starting_structure": "a measured one from the Crystallography Open Database", "slab": {"atoms": 24, "thickness_A": 22.7, "surface_cell": {"a": 4.23, "b": 4.23, "gamma": 120.0}}}, "values": {"surface_energy_J_per_m2": 0.52, "ionisation_energy_eV": 3.08, "electron_affinity_eV": 1.98, "ionisation_energy_hse06_eV": 3.3, "electron_affinity_hse06_eV": 2.0, "gap_at_face_eV": 1.1, "tensile_surface_stress_averaged_over_directions_N_per_m": 0.7, "outer_atoms_move_out_from_slab_middle_A": {"Li": -0.11}}, "ground_state": {"method": "r²SCAN", "program": "dft", "energy_above_hull_meV_per_atom": 0, "magnetic_order": "none"}, "notes_on_the_results": {"notes": ["The remaining notes are on the crystal's structure and ground state.", "Learned potentials relaxed some other structures of this formula and put them higher, and DFT didn't calculate them, so one may still be lower.", "At its size, the gap in r²SCAN is typically 20 to 40% too narrow, by our tests, and can be under half the real one."]}, "run_times": {"this_property": ["The learned potential PET-OMat, first guess at the structure, which DFT may not use (8 atoms): 17 s on 4 vCPUs (Intel Xeon).", "The learned potential PET-OMat, screening and relaxations of candidate slabs, 3 runs (at most 128 atoms): from 39 s (1 face) to 4.8 min (13 faces) on 16 vCPUs (AMD EPYC), summing to 6.4 min.", "r²SCAN relaxation in a fixed cell, 2 runs (16 k-points, cell with vacuum): 8 s (16 atoms, 3 steps) and 9 s (24 atoms, 2 steps) on 4 vCPUs (Intel Xeon).", "r²SCAN relaxation in a fixed cell, 4 runs (cell with vacuum): from 6 s (24 atoms, 12 k-points, 3 steps) to 26 s (48 atoms, 8 k-points, 4 steps) on 16 vCPUs, summing to 60 s.", "r²SCAN single point, 11 runs: from 5 s (8 atoms, 100 k-points) to 31 s (32 atoms, 15 k-points, cell with vacuum) on 4 vCPUs (Intel Xeon), summing to 2.2 min.", "r²SCAN single point (48 atoms, 15 k-points, cell with vacuum): 15 s on 16 vCPUs (Intel Xeon).", "r²SCAN single point with band energies, 3 runs (cell with vacuum): from 4 s (24 atoms, 25 k-points, bands at 16 k-points) to 61 s (48 atoms, 15 k-points, bands at 32 k-points) on 16 vCPUs, summing to 1.7 min.", "r²SCAN single point with band energies, 2 runs (8 atoms, bands at 1 k-point): 4 s (75 k-points) and 5 s (196 k-points) on 4 vCPUs (Intel Xeon).", "HSE06 single point with band energies (8 atoms, 196 k-points, bands at 2 k-points): 10 s on 16 vCPUs (AMD EPYC).", "HSE06 single point, 3 runs (cell with vacuum): from 7 s (16 atoms, 9 k-points) to 41 s (24 atoms, 6 k-points) on 16 vCPUs (Intel Xeon), summing to 71 s.", "Together these used 3.0 vCPU-hours.", "These runs were for 3 cuts of its faces together."]}}